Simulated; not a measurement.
{"formula": "Bi12SnO20", "space_group": "I23", "property": "relaxed structure and formation energy", "method": {"name": "r²SCAN", "program": "dft", "known_error": "On oxides and halides in our tests, it missed measured formation enthalpies by 0.07 eV per atom and volumes by 1% on average. Its competing phases and elements may have used one too. Put on one zero, their energies agreed within 0.13 meV per atom in nine of ten, but about one magnetic run in fifty ended in another state."}, "notes": ["A learned potential took the relaxation's first steps, and DFT finished it. No distortion of lower symmetry was looked for, except any that an order of spins or orbitals brings, so the crystal may be unstable against one.", "The values with spin–orbit coupling rest on a further run, with no atom moved. All the others leave it out. In our tests on four compounds of Pb, formation energies lay 0.12 eV per atom below measured enthalpies on average without the coupling, and 0.03 below with it.", "The hull is built from a list of measured and predicted phases of these elements, in the same method. Most of those were relaxed by a learned potential and then loosely by DFT, which in a few left the potential's cell as it was.", "Without spin–orbit coupling, which lowers free atoms of Tl, Pb, Bi and Po, the cohesive energy is too high.", "A label such as O1 counts that element's sites, in the structure's order.", "The formation energy is relative to rhombohedral Bi, grey Sn and O₂ molecules.", "Our list of phases has no other structure of this formula, so none was compared.", "With spin–orbit coupling a gap in r²SCAN is usually too narrow, so it needn't be nearer the real one than the gap without."], "caution": "Some of these results are doubtful; see the notes after them.", "structure": {"cell": {"a": 10.26}, "sites": [["Bi", "24f", 0.0153, 0.1767, 0.3198], ["Sn", "2a", 0, 0, 0], ["O", "8c", 0.1888, 0.1888, 0.1888], ["O", "8c", 0.3894, 0.3894, 0.3894], ["O", "24f", 0.0119, 0.3661, 0.7455]], "relaxed_in": "r²SCAN", "before_relaxation": {"source": "a calculated one from the Materials Cloud three-dimensional crystals database, as copied in the data set Massive Atomic Diversity", "space_group": "I23", "cell": {"a": 10.166}, "sites": [["Bi", "24f", 0.0136, 0.1752, 0.3208], ["Sn", "2a", 0, 0, 0], ["O", "8c", 0.1886, 0.1886, 0.1886], ["O", "8c", 0.388, 0.388, 0.388], ["O", "24f", 0.0102, 0.367, 0.75]]}}, "values": {"formation_energy_eV_per_atom": -1.326, "energy_above_hull_meV_per_atom": 16, "cohesive_energy_eV_per_atom": 3.98, "band_gap_eV": 2.85, "gap_is_direct": false, "least_direct_gap_eV": 3.26, "density_g_per_cm3": 9.06, "volume_Å3_per_atom": 16.36, "magnetic_order": "none", "formation_energy_with_spin_orbit_eV_per_atom": -1.169, "band_gap_with_spin_orbit_eV": 2.57, "least_direct_gap_with_spin_orbit_eV": 2.8, "dimensions_of_bonding": 3, "is_polar": false, "nearest_neighbours_Å": {"Sn–O": 1.97, "Bi–O": 2.07}, "neighbours": {"Bi": "5 O (3 at 2.07 to 2.23 and 2 at 2.59 to 2.60 Å)", "Sn": "4 O at 1.97 Å [SnO₄ tetrahedron]", "O1": "3 Bi at 2.23 Å", "O2": "1 Sn at 1.97 Å and 3 Bi at 2.60 Å", "O3": "3 Bi (1 at 2.07, 1 at 2.23 and 1 at 2.59 Å, the nearest two 121° apart)"}, "shortest_distances_of_other_pairs_Å": {"Bi–Bi": 3.64, "Bi–Sn": 3.75}, "lowest_mixture_of_other_formulas": [{"formula": "Bi2O3", "space_group": "P2_1/c", "share_of_atoms": 0.833, "formation_energy_eV_per_atom": -1.284, "structure_is_from": "the Materials Project"}, {"formula": "Bi2Sn2O7", "space_group": "Cc", "share_of_atoms": 0.167, "formation_energy_eV_per_atom": -1.634, "structure_is_from": "OQMD"}], "energy_above_that_mixture_meV_per_atom": 16}, "measured": ["Measured: band gap 2.86 eV (powder, 295 K, diffuse reflectance)."], "notes_on_the_results": {"notes": ["Through its 5 O, Bi shares an edge with 1 Bi, and corners with 8 Bi (Bi–O–Bi 109 to 121°) and 1 Sn. Through its 4 O, Sn shares corners with 12 Bi.", "No moments survive from a start with parallel spins.", "The band gap is indirect, from Γ to H. The least direct gap lies at a point near k = (0.67, 0, 0). Here k is in the reciprocal axes of the conventional cell.", "Its band edges weren't searched for again with spin–orbit coupling, so its gap with that may be too wide.", "Without spin–orbit coupling, a wide gap in r²SCAN of an oxide of Bi is typically within about 10% of the measured edge of absorption."]}, "run_times": {"relaxation_and_ground_state": ["The learned potential PET-MAD, first guess at the structure, which DFT may not use (33 atoms): 17 s on 4 vCPUs (Intel Xeon).", "r²SCAN single point, 2 runs (33 atoms, 3×3×3 k-mesh): 16 s and 41 s (spin-polarised) on 4 vCPUs.", "r²SCAN relaxation, 2 runs (33 atoms): 41 s (3×3×3 k-mesh, 6 steps) and 82 s (5×5×5 k-mesh, 2 steps) on 4 vCPUs (Intel Xeon).", "r²SCAN single point with band energies, 3 runs (33 atoms, 3×3×3 k-mesh): from 18 s (bands at 19 k-points) to 25 s (bands at 23 k-points) on 16 vCPUs, summing to 64 s.", "r²SCAN+SOC single point with band energies (33 atoms, 3×3×3 k-mesh, bands at 8 k-points): 37 s on 16 vCPUs (AMD EPYC).", "Together these used 40 vCPU-minutes."]}}